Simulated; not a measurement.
{"series": "The ions of RuO2Iₙ, in the gas", "what_changes": "the number of I ligands, n", "about": "These values are gathered from the members' own records, and the series may have further members that aren't given here. A pair of members is compared in the methods that have both. The methods disagree on it if two put it in opposite orders, each by more than any stated margin, and it's otherwise too close to tell if one is within that margin. Signs are counted likewise. A percentage is null where the mean size is within the margin. Agreement between methods doesn't show that they're right.", "quantities": [{"quantity": "the vertical ionisation energy, in eV", "methods_and_checks": ["Single points in PySCF, in a triple-zeta basis with diffuse functions (quadruple zeta for CCSD(T)), on ωB97X-D3(BJ) structures, with a shared spin–orbit shift and, unless the value is vertical, zero-point energy. A member may never have been made. The check that follows covers only the members that are marked as within it. On 24 measured vertical ionisation energies of transition metals' compounds (d⁰ and d¹⁰ halides and oxides, metallocenes and two carbonyls), ωB97M-V is off by a mean of 0.22 eV (2.3%), which passes the limit of 5% that was set beforehand, as do its trends."], "members": [{"member": "RuO2", "note": "It's within the check. ωB97M-V is 0.46 eV from CCSD(T) for this value, so the main value is unsure.", "ωB97M-V": 10.41, "PBE0-D3(BJ)": 10.18, "r²SCAN-D4": 9.78, "B2GP-PLYP-D3(BJ)": 9.78, "CCSD(T)": 9.96}, {"member": "RuO2I", "ωB97M-V": 9.86, "PBE0-D3(BJ)": 9.72, "r²SCAN-D4": 9.52, "B2GP-PLYP-D3(BJ)": 9.6, "CCSD(T)": 9.66}, {"member": "RuO2I2", "note": "The double hybrid lies 0.68 eV outside the other functionals' range for this value. Either side may be wrong, as where one determinant describes a species badly. In the reference determinant of B2GP-PLYP-D3(BJ), RuO2I2⁺ at the neutral's structure is a mixture of spins (⟨S²⟩ is 1.26, against 0.75 for a pure doublet), which makes B2GP-PLYP-D3(BJ) less sure.", "ωB97M-V": 9.53, "PBE0-D3(BJ)": 9.36, "r²SCAN-D4": 8.96, "B2GP-PLYP-D3(BJ)": 10.21, "CCSD(T)": 9.46}], "agreement": {"margin": 0.05, "all methods": {"on_each_member's_sign": {"agree": 3, "disagree": 0}, "on_each_pair's_order": {"agree": 1, "disagree": 2}}, "PBE0-D3(BJ) against ωB97M-V": {"on_each_member's_sign": {"agree": 3, "disagree": 0}, "on_each_pair's_order": {"agree": 3, "disagree": 0}, "mean_difference": -0.18, "mean_absolute_difference_as_percent_of_the_mean_size": 1.8, "mean_absolute_difference_in_changes_between_members_as_percent_of_their_mean_size": 10.2}, "r²SCAN-D4 against ωB97M-V": {"on_each_member's_sign": {"agree": 3, "disagree": 0}, "on_each_pair's_order": {"agree": 3, "disagree": 0}, "mean_difference": -0.513, "mean_absolute_difference_as_percent_of_the_mean_size": 5.2, "mean_absolute_difference_in_changes_between_members_as_percent_of_their_mean_size": 33.0}, "B2GP-PLYP-D3(BJ) against ωB97M-V": {"on_each_member's_sign": {"agree": 3, "disagree": 0}, "on_each_pair's_order": {"agree": 1, "disagree": 2}, "mean_difference": -0.07, "mean_absolute_difference_as_percent_of_the_mean_size": 5.3, "mean_absolute_difference_in_changes_between_members_as_percent_of_their_mean_size": 148.9}, "CCSD(T) against ωB97M-V": {"on_each_member's_sign": {"agree": 3, "disagree": 0}, "on_each_pair's_order": {"agree": 3, "disagree": 0}, "mean_difference": -0.24, "mean_absolute_difference_as_percent_of_the_mean_size": 2.4, "mean_absolute_difference_in_changes_between_members_as_percent_of_their_mean_size": 43.2}}}, {"quantity": "the adiabatic ionisation energy, in eV", "methods_and_checks": ["Single points in PySCF, in a triple-zeta basis with diffuse functions (quadruple zeta for CCSD(T)), on ωB97X-D3(BJ) structures, with a shared spin–orbit shift and, unless the value is vertical, zero-point energy. A member may never have been made. Each ion has the lowest form that any start reached. Other isomers weren't searched for, and may lie lower. The check that follows covers only the members that are marked as within it. On 23 measured adiabatic ionisation energies of transition metals' compounds (small oxides, carbonyls, Cp compounds and three monofluorides), ωB97M-V is off by a mean of 0.22 eV (2.9%), which passes the limit of 5% that was set beforehand, as do its trends."], "members": [{"member": "RuO2", "note": "In B2GP-PLYP-D3(BJ) the adiabatic ionisation energy is above the vertical one, by up to 0.32 eV in electronic energy, which a method's own lowest structures and states couldn't give. These are single points on ωB97X-D3(BJ)'s, so at least one of the two values is poor there.", "ωB97M-V": 10.07, "PBE0-D3(BJ)": 9.89, "r²SCAN-D4": 9.55, "B2GP-PLYP-D3(BJ)": 10.09, "CCSD(T)": 9.83}, {"member": "RuO2I", "note": "In B2GP-PLYP-D3(BJ) the adiabatic ionisation energy is above the vertical one, by up to 0.13 eV in electronic energy, which a method's own lowest structures and states couldn't give. These are single points on ωB97X-D3(BJ)'s, so at least one of the two values is poor there. The singlet of RuO2I⁺ lies too close to its triplet to be sure of its spin.", "ωB97M-V": 9.83, "PBE0-D3(BJ)": 9.72, "r²SCAN-D4": 9.55, "B2GP-PLYP-D3(BJ)": 9.73, "CCSD(T)": 9.73}, {"member": "RuO2I2", "note": "RuO2I2⁺ has 1 new I–I contact at a bonding distance (2.94 Å). So this value isn't comparable with an intact ion's.", "ωB97M-V": 9.3, "PBE0-D3(BJ)": 9.16, "r²SCAN-D4": 9.14, "B2GP-PLYP-D3(BJ)": 9.2, "CCSD(T)": 9.24}], "agreement": {"margin": 0.05, "all methods": {"on_each_member's_sign": {"agree": 3, "disagree": 0}, "on_each_pair's_order": {"agree": 2, "disagree": 0, "too_close_to_tell": 1}}, "PBE0-D3(BJ) against ωB97M-V": {"on_each_member's_sign": {"agree": 3, "disagree": 0}, "on_each_pair's_order": {"agree": 3, "disagree": 0}, "mean_difference": -0.143, "mean_absolute_difference_as_percent_of_the_mean_size": 1.5, "mean_absolute_difference_in_changes_between_members_as_percent_of_their_mean_size": 9.1}, "r²SCAN-D4 against ωB97M-V": {"on_each_member's_sign": {"agree": 3, "disagree": 0}, "on_each_pair's_order": {"agree": 2, "disagree": 0, "too_close_to_tell": 1}, "mean_difference": -0.32, "mean_absolute_difference_as_percent_of_the_mean_size": 3.3, "mean_absolute_difference_in_changes_between_members_as_percent_of_their_mean_size": 46.8}, "B2GP-PLYP-D3(BJ) against ωB97M-V": {"on_each_member's_sign": {"agree": 3, "disagree": 0}, "on_each_pair's_order": {"agree": 3, "disagree": 0}, "mean_difference": -0.06, "mean_absolute_difference_as_percent_of_the_mean_size": 0.8, "mean_absolute_difference_in_changes_between_members_as_percent_of_their_mean_size": 15.6}, "CCSD(T) against ωB97M-V": {"on_each_member's_sign": {"agree": 3, "disagree": 0}, "on_each_pair's_order": {"agree": 3, "disagree": 0}, "mean_difference": -0.133, "mean_absolute_difference_as_percent_of_the_mean_size": 1.4, "mean_absolute_difference_in_changes_between_members_as_percent_of_their_mean_size": 23.4}}}, {"quantity": "the adiabatic electron affinity, in eV", "methods_and_checks": ["Single points in PySCF, in a triple-zeta basis with diffuse functions (quadruple zeta for CCSD(T)), on ωB97X-D3(BJ) structures, with a shared spin–orbit shift and, unless the value is vertical, zero-point energy. A member may never have been made. Each ion has the lowest form that any start reached. Other isomers weren't searched for, and may lie lower. The check that follows covers only the members that are marked as within it. On 36 measured adiabatic electron affinities of transition metals' compounds (mostly oxides and carbonyls, with only two halides), ωB97M-V is off by a mean of 0.20 eV (9.8%), which passes the limit of 12% that was set beforehand, as do its trends."], "members": [{"member": "RuO2", "ωB97M-V": 2.26, "PBE0-D3(BJ)": 2.28, "r²SCAN-D4": 2.37, "B2GP-PLYP-D3(BJ)": 2.12, "CCSD(T)": 2.27}, {"member": "RuO2I", "ωB97M-V": 3.61, "PBE0-D3(BJ)": 3.33, "r²SCAN-D4": 3.07, "B2GP-PLYP-D3(BJ)": 3.19, "CCSD(T)": 3.41}, {"member": "RuO2I2", "ωB97M-V": 3.46, "PBE0-D3(BJ)": 3.31, "r²SCAN-D4": 3.17, "B2GP-PLYP-D3(BJ)": 2.73, "CCSD(T)": 3.12}], "agreement": {"margin": 0.05, "all methods": {"on_each_member's_sign": {"agree": 3, "disagree": 0}, "on_each_pair's_order": {"agree": 2, "disagree": 1}}, "PBE0-D3(BJ) against ωB97M-V": {"on_each_member's_sign": {"agree": 3, "disagree": 0}, "on_each_pair's_order": {"agree": 2, "disagree": 0, "too_close_to_tell": 1}, "mean_difference": -0.137, "mean_absolute_difference_as_percent_of_the_mean_size": 4.8, "mean_absolute_difference_in_changes_between_members_as_percent_of_their_mean_size": 22.2}, "r²SCAN-D4 against ωB97M-V": {"on_each_member's_sign": {"agree": 3, "disagree": 0}, "on_each_pair's_order": {"agree": 2, "disagree": 1}, "mean_difference": -0.24, "mean_absolute_difference_as_percent_of_the_mean_size": 10.1, "mean_absolute_difference_in_changes_between_members_as_percent_of_their_mean_size": 48.1}, "B2GP-PLYP-D3(BJ) against ωB97M-V": {"on_each_member's_sign": {"agree": 3, "disagree": 0}, "on_each_pair's_order": {"agree": 3, "disagree": 0}, "mean_difference": -0.43, "mean_absolute_difference_as_percent_of_the_mean_size": 13.8, "mean_absolute_difference_in_changes_between_members_as_percent_of_their_mean_size": 43.7}, "CCSD(T) against ωB97M-V": {"on_each_member's_sign": {"agree": 3, "disagree": 0}, "on_each_pair's_order": {"agree": 3, "disagree": 0}, "mean_difference": -0.177, "mean_absolute_difference_as_percent_of_the_mean_size": 5.9, "mean_absolute_difference_in_changes_between_members_as_percent_of_their_mean_size": 25.9}}}, {"quantity": "the peak of the total cross section for ionisation by electrons, in Å²", "methods_and_checks": ["The binary-encounter-Bethe (BEB) model, on PySCF's Hartree–Fock orbitals with its threshold moved to DFT's ionisation energy, or on G₀W₀'s levels from ωB97X-D3(BJ). Both have core potentials beyond Ne. On 1 measured peak cross section of a transition metal's compound, BEB on Hartree–Fock's levels is off by 0.30 Å² (2.0%), but that is too few to judge."], "members": [{"member": "RuO2", "BEB on Hartree–Fock's levels": 7.18, "BEB on G₀W₀'s levels": 8.67}, {"member": "RuO2I", "note": "Hartree–Fock settled in another electronic state than DFT's, so the sum on its levels is rougher than usual.", "BEB on Hartree–Fock's levels": 11.3, "BEB on G₀W₀'s levels": 12.7}, {"member": "RuO2I2", "BEB on Hartree–Fock's levels": 15.4, "BEB on G₀W₀'s levels": 18.0}], "agreement": {"BEB on G₀W₀'s levels against BEB on Hartree–Fock's levels": {"on_each_member's_sign": {"agree": 3, "disagree": 0}, "on_each_pair's_order": {"agree": 3, "disagree": 0}, "mean_difference": 1.83, "mean_absolute_difference_as_percent_of_the_mean_size": 16.2, "mean_absolute_difference_in_changes_between_members_as_percent_of_their_mean_size": 14.6}}}, {"quantity": "the mean static electronic polarisability, in Å³", "methods_and_checks": ["ωB97M-V without its VV10 term, in PySCF, with all electrons in x2c-TZVPPall and diffuse functions. The polarisability is the electronic part alone, from the dipole in small static fields. The check that follows covers only the members that are marked as within it. On 16 measured polarisabilities (of hydrides, halides, three metallocenes and OsO4), ωB97M-V is off by a mean of 0.31 Å³ (3.6%), which passes the limit of 6% that was set beforehand, as do its trends."], "members": [{"member": "RuO2", "note": "It's within the check.", "ωB97M-V": 5.69}, {"member": "RuO2I", "ωB97M-V": 11.9}, {"member": "RuO2I2", "ωB97M-V": 16.6}]}]}